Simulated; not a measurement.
{"property": "binding energies and charge levels of a defect pair", "host": "zinc-blende CdTe", "formula": "CdTe", "space_group": "F-43m", "defect": "P on a site of Te next to an interstitial H", "symbol": "P_Te–H_i", "method": "The defects' values and the gaps are calculated by DFT, and not measured. The main ones are the hybrid HSE06's, with r²SCAN's beside them where those were obtained. The program is the DFT code (and for some runs version 0.2.0), a plane-wave PAW code, at 420 eV, with one mean-value k-point in each supercell. In every functional the cell is held at r²SCAN's lattice, and the host's sites and the distances between them are r²SCAN's. At each charge r²SCAN relaxed many starts in the small cell (sites, bonds made or broken, spins and random moves), and the best of those in the main cell. HSE06 then relaxed the best few at the charges that might be stable, with further starts where a carrier might settle on one atom. Charged cells have Kumagai and Oba's correction (Phys. Rev. B 89, 195205), by our own code, with the static permittivity. Band edges are the perfect crystal's in the same functional, a hybrid's from a coarse mesh plus r²SCAN's change to a fine one, and they aren't shifted to the measured gap. As a check of the size, r²SCAN's lowest structures were relaxed again in the large cell. There is no spin–orbit coupling, dispersion term or vibrational energy. Each run's spin is collinear and fixed. Open shells with no net spin were tried only on dangling bonds in a covalent crystal, or where some moments had turned over by themselves. Holes on separate anions were mostly tried only with parallel spins, so their net spin is undecided.", "known_error": "Against 60 measured levels of pairs, most of them in Si and none a deep one in an oxide, this method's HSE06 missed by 0.09 eV on average and by at most 0.42, so close levels or spins may be in the wrong order, and 14 of the 60 came out metastable or at or beyond a band's edge. Against 18 measured binding energies HSE06 missed by 0.21 eV on average and by at most 0.74, nearly always binding too strongly. Other functionals' values weren't checked against measurements. Levels in wide-gap oxides and nitrides are probably less sure, since they move with the share of exact exchange. The large cell moved about 95% of r²SCAN's levels and bindings by 0.09 eV or less, though it tends to move a layered host's further. Searching 61 defects again, with three times the random moves, found a lower state in HSE06 for 5 of them, by 0.2 to 0.5 eV, and at 7 of 183 stable charges.", "definitions": "The two parts are nearest neighbours of their kinds of site, and an interstitial lies beside its partner or on an atom beside it. A binding energy is the separate parts' energy less the pair's, so it's positive where they attract. At a fixed charge the parts share it in the cheapest way that their counted states allow, which may leave a hole (h⁺) or an electron (e⁻) to the crystal. At a given Fermi level each has its own stable charge, and electrons come and go at that level. A neutral defect is the lowest of its neutral state and its charged ones with their carriers given to the crystal, at the band's edge or self-trapped. Each charge has the lowest sites, shape and spin that were found for it, so a level may join states on unlike sites. Levels are thermodynamic. Stable charges, structures and unlabelled values are HSE06's. A level at or just beyond an edge is of a localised state, and may lie inside the real gap, above all where HSE06's is too narrow. Another functional's values are for the same charges, from its own valence band, and may lie outside its own gap. They're left out where no such state was obtained in it, or its lowest isn't counted. A state isn't counted if a carrier has over 30% of its weight spread on the far half of the atoms, so shallow, hydrogen-like levels are missing, and such a donor or acceptor shows as charged across the gap. Nor is one in which the host breaks down at an extreme charge, by joining its anions with more holes than the parts bring or by further atoms leaving their sites, though most that have a milder charge's shape do count, as do most pairs with v_O at +2. Such states weren't searched in full. A state's energy is its cell's less the perfect cell's, with its electrons exchanged at the valence band's top and no reservoir for its atoms. Its nearest atoms are in Å from its middle. An atom's moment is the spin in its share of the cell, which can be a neighbour's dangling bond's. A small v is a vacancy.", "notes_with_values_in_HSE06_unless_they_name_another_method": ["Some of these results are doubtful; see the notes after them."], "band_gap_eV": {"HSE06": 1.51, "r2SCAN": 1.17}, "binding_energies": {"at_fixed_charge": [{"reaction": "P_Te(-1) + H_i(+1) → P_Te–H_i(0)", "binding_eV": {"HSE06": 1.32, "r2SCAN": 1.26, "r2SCAN_in_the_large_cell": 1.26}}], "by_fermi_level_in_HSE06": [{"fermi_level": "the valence band's top", "reaction": "P_Te(+1) + H_i(+1) + 2 e⁻ → P_Te–H_i(0)", "binding_eV": {"HSE06": 1.05}}, {"fermi_level": "mid-gap", "reaction": "P_Te(-1) + H_i(+1) → P_Te–H_i(0)", "binding_eV": {"HSE06": 1.32}}, {"fermi_level": "the conduction band's bottom", "reaction": "P_Te(-1) + H_i(-1) → P_Te–H_i(0) + 2 e⁻", "binding_eV": {"HSE06": 0.97}}], "between_neutral_defects_in_HSE06": {"binding_eV": {"HSE06": 2.83}, "with_their_carriers_in_the_crystal": ["P_Te(-1)", "H_i(+1)"]}}, "stable_charges_in_HSE06": [0], "charge_transition_levels": [], "parts_alone": {"P_Te": {"stable_charges_in_HSE06": [1, -1], "charge_transition_levels": [{"transition": "(+1/-1)", "above_valence_band_eV": {"HSE06": 0.13}, "below_conduction_band_in_HSE06_eV": 1.38}]}, "H_i": {"stable_charges_in_HSE06": [1, -1], "charge_transition_levels": [{"transition": "(+1/-1)", "above_valence_band_eV": {"HSE06": 1.34, "r2SCAN": 1.01, "r2SCAN_in_the_large_cell": 1.01}, "below_conduction_band_in_HSE06_eV": 0.17}], "levels_of_metastable_charges_between": [{"transition": "(0/-1)", "above_valence_band_eV": {"HSE06": 0.88, "r2SCAN": 0.56, "r2SCAN_in_the_large_cell": 0.56}, "below_conduction_band_in_HSE06_eV": 0.63}]}}, "states": [{"method": "HSE06", "charge": 4, "stable_for_fermi_levels_eV": null, "net_spin_μB": 0, "structure": "One H lies between the sites, with 1 P at 1.43 Å, 3 Te at 2.77 to 2.98 Å and 1 Cd at 3.03 Å. One P lies between the sites, with 1 H at 1.43 Å and 2 Te at 2.50 Å. A 4-fold site of Te is empty, 2.32 Å from the H and 2.22 Å from the P. Those two atoms are 1.43 Å apart. Of the host's other atoms, these have drawn apart: Cd–Te from 2.84 to 4.03 Å and Te–Cd from 2.84 to 4.02 Å.", "energy_eV": {"HSE06": 6214.436}, "of_which_Kumagai_Oba_correction_eV": 1.333}, {"method": "HSE06", "charge": 2, "stable_for_fermi_levels_eV": null, "net_spin_μB": 0, "structure": "One Te lies between the sites, with 1 P at 2.52 Å, 3 Cd at 2.82 to 3.04 Å and 1 H at 3.04 Å. One P lies between the sites, with 1 H at 1.43 Å, 1 Te at 2.52 Å and 2 Cd at 2.64 Å. One H lies between the sites, with 1 P at 1.43 Å, 1 Cd at 2.70 Å and 1 Te at 3.04 Å. A 4-fold site of Te is empty, 3.45 Å from the Te, 1.16 Å from the P and 0.89 Å from the H. A 4-fold site of Te is empty, 1.28 Å from the Te, 3.78 Å from the P and 4.11 Å from the H. The two empty sites are 4.64 Å apart.", "energy_eV": {"HSE06": 6213.552}, "of_which_Kumagai_Oba_correction_eV": 0.313}, {"method": "HSE06", "charge": 0, "stable_for_fermi_levels_eV": [0.0, 1.51], "net_spin_μB": 0, "structure": "One H lies between the sites, with 1 P at 1.43 Å and 1 Cd at 2.39 Å. One P lies 0.35 Å from a 4-fold site of Te, with 1 H at 1.43 Å and 3 Cd at 2.54 Å. Those two atoms are 1.43 Å apart.", "energy_eV": {"HSE06": 6213.463}, "of_which_Kumagai_Oba_correction_eV": 0, "nearest_atoms": ["H 0.41 0.41 -0.41", "P -0.41 -0.41 0.41", "Cd 1.79 1.79 -1.79", "Cd -1.75 1.28 1.75", "Cd -1.76 -1.75 -1.28", "Cd 1.28 -1.75 1.76", "Te 3.11 -0.25 -3.11", "Te 3.11 3.11 0.26", "Te -0.26 3.11 -3.11"]}], "search": {"charges_tried": [-2, -1, 0, 1, 2, 3, 4], "r2SCAN_relaxations_in_the_small_cell": 431, "r2SCAN_relaxations_in_the_main_cell": 40, "HSE06_relaxations": 6}, "host_crystal": {"lattice": "relaxed in r²SCAN", "primitive_cell_Å": ["3.2787 -3.2787 0.0000", "-3.2787 0.0000 -3.2787", "3.2787 3.2787 0.0000"], "atoms_Å": ["Cd 0.0000 0.0000 0.0000", "Te 1.6394 -1.6394 -1.6393"], "static_permittivity_in_r2SCAN_xx_yy_zz": [10.7, 10.7, 10.7], "supercells": {"small": {"atoms": 64, "nearest_image_Å": 13.1}, "main": {"atoms": 216, "nearest_image_Å": 19.7, "matrix": [[-3, -6, -3], [-3, 0, 3], [-3, 0, -3]], "k_point": [0.23, -0.23, -0.25]}, "large": {"atoms": 304, "nearest_image_Å": 24.1}}}, "notes_on_the_results": {"notes_with_values_in_HSE06_unless_they_name_another_method": ["For P_Te–H_i(+1), 2 of 2 relaxations in HSE06 gave no result, so a lower state may be missing.", "P_Te(+1) has more of the host's atoms off their sites than at -1, so its further carriers may be held by the rearranged host as much as by the defect.", "For P_Te(0), 4 of 4 relaxations in HSE06 gave no result, so a lower state may be missing."]}, "run_times": ["search of many r²SCAN relaxations, four at a time, in the small cell, 11 runs (64 to 65 atoms): 2,797 to 6,500 s each on 16 vCPUs (AMD EPYC).", "r²SCAN relaxation, in the main cell, 41 runs: 7 to 54 s each on one H100.", "HSE06 band edges, in the primitive cell (2 atoms): 16 s on 32 vCPUs (AMD EPYC).", "r²SCAN band edges, in the primitive cell, 2 runs (2 atoms): 8 to 29 s each on 32 vCPUs (AMD EPYC).", "HSE06 relaxation, in the main cell, 5 runs: 29 to 37 s each on one H100.", "HSE06 relaxation, in the main cell, which ended unfinished, 2 runs: 241 to 336 s each on 16 vCPUs (AMD EPYC, Intel Xeon).", "HSE06 run in the DFT code that was repeated with more memory, which ended unfinished, 2 runs: 938 to 3,657 s each on 60 vCPUs (Intel Xeon).", "r²SCAN relaxation, in the large cell, 3 runs: 12 to 19 s each on one H100."]}